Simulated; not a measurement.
{"formula": "Cu2(PO4)(OH)", "space_group": "P2_1/c", "property": "relaxed structure and formation energy", "method": {"name": "r²SCAN", "program": "dft", "known_error": "On oxides and halides in our tests, it missed measured formation enthalpies by 0.07 eV per atom and volumes by 1% on average. Its competing phases and elements may have used any of our builds. Put on one zero, their energies agreed within 0.13 meV per atom in nine of ten, but about one magnetic run in fifty ended in another state."}, "notes": ["The hull is built from a list of measured and predicted phases of these elements, in the same method. Most of those were relaxed by a learned potential and then loosely by DFT, which in a few left the potential's cell as it was.", "In our tests the cohesive energies of 22 transition metals missed by 0.4 eV per atom on average, and a compound carries its elements' errors in proportion.", "A label such as Cu1 counts that element's sites, in the structure's order.", "The formation energy is relative to fcc Cu, H₂ molecules, black P (measured enthalpies usually start from red P or else from white P, which lies higher) and O₂ molecules.", "Its gap is called direct or indirect in the zone of the magnetic cell, which is twice as large as the crystal's primitive cell and folds its bands.", "r²SCAN can choose the wrong magnetic order, or give one to a crystal that really has none."], "caution": "Some of these results are doubtful; see the notes after them.", "values": {"formation_energy_eV_per_atom": -1.471, "energy_above_hull_meV_per_atom": 3, "cohesive_energy_eV_per_atom": 4.55, "band_gap_eV": 1.17, "gap_is_direct": true, "least_direct_gap_eV": 1.17, "density_g_per_cm3": 4.01, "volume_Å3_per_atom": 11.0, "magnetic_order": "antiferromagnetic", "kind_of_order_is_decided_in_this_method": true, "net_moment_μB_per_formula_unit": 0.0, "dimensions_of_bonding": 3, "is_polar": false, "nearest_neighbours_Å": {"H–O": 0.97, "P–O": 1.52, "Cu–O": 1.92}, "neighbours": {"Cu1": "5 O at 1.92 to 2.12 Å", "Cu2": "6 O (4 at 1.95 to 1.97 and 2 at 2.37 to 2.44 Å) [CuO₆ octahedron, uneven bonds, angles 76 to 99°]", "H": "1 O at 0.97 Å, facing 1 O at 2.12 Å (O–H···O 121°)", "P": "4 O at 1.52 to 1.57 Å", "O1 and O5": "1 P at 1.52 to 1.53 Å and 2 Cu (1 at 2.00 to 2.12 and 1 at 2.37 to 2.44 Å)", "O2 and O3": "1 P at 1.56 to 1.57 Å and 2 Cu at 1.94 to 2.07 Å", "O4": "1 H at 0.97 Å and 3 Cu (1 at 1.92 and 2 at 1.97 Å)"}, "shortest_distances_of_other_pairs_Å": {"Cu–Cu": 2.94}, "lowest_mixture_of_other_formulas": [{"formula": "Cu9O2(PO4)4(OH)2", "space_group": "P-1", "share_of_atoms": 0.778, "formation_energy_eV_per_atom": -1.475, "structure_is_from": "the Materials Project"}, {"formula": "CuHPO4", "space_group": "R-3", "share_of_atoms": 0.156, "formation_energy_eV_per_atom": -1.654, "structure_is_from": "the Materials Project"}, {"formula": "H2O", "space_group": "Cmc2_1", "share_of_atoms": 0.067, "formation_energy_eV_per_atom": -1.045, "structure_is_from": "the Materials Project"}], "energy_above_that_mixture_meV_per_atom": 3}, "measured": ["Measured at 120 K: a = 5.875 Å, b = 8.362 Å, c = 9.969 Å and β = 126.10° (Belik et al., Journal of Solid State Chemistry, 2011; COD 1563123). The relaxed volume is 0.1% larger. In the measured cell, the relaxed fractional coordinates put every atom but H within 0.10 Å of its measured place, and every H within 0.20 Å. A measured place of H is often rough, above all where it was found with X-rays, which hardly see H and put it too near the atom that it is bonded to.", "The calculation began from the structure of COD 9004131 (Cordsen, The Canadian Mineralogist 16, 153, 1978).", "Measured on Cu2PHO5 (Pnnm): band gap 3.43 eV (powder, diffuse reflectance).", "Measured on Cu2PHO5 (Pnnm): band gap 3.2 eV (powder).", "Measured on Cu2(PO4)(OH) (libethenite, Pnnm): density 3.93 g/cm³ (single crystal, calculated from unit cell, X-ray).", "Measured on Cu2(PO4)(OH) (libethenite, Pnnm): density 3.93 g/cm³.", "Measured on Cu2(PO4)(OH) (libethenite, Pnnm): density 3.97 g/cm³ (single crystal).", "Measured on Cu2PHO5 (Pnnm): formation enthalpy -1384 kJ/mol (powder, 298.15 K, acid-solution calorimetry in 5 N HCl).", "Measured: volume 10.99 Å³/atom (120 K, diffraction)."], "structure": {"cell": {"a": 5.872, "b": 8.401, "c": 9.928, "beta": 126.01}, "sites": [["Cu", "4e", 0.1197, 0.1247, 0.1382], ["Cu", "4e", 0.2488, 0.5015, 0.9989], ["H", "4e", 0.4091, 0.2097, 0.4225], ["P", "4e", 0.2397, 0.749, 0.2321], ["O", "4e", 0.1023, 0.7262, 0.8225], ["O", "4e", 0.1322, 0.5895, 0.1315], ["O", "4e", 0.1468, 0.6148, 0.6022], ["O", "4e", 0.377, 0.1029, 0.3761], ["O", "4e", 0.4411, 0.2479, 0.1436]], "relaxed_in": "r²SCAN", "before_relaxation": {"source": "a measured one from the Crystallography Open Database", "space_group": "Pnnm", "cell": {"a": 8.062, "b": 8.384, "c": 5.881}, "sites": [["Cu", "4e", 0, 0, 0.2493], ["Cu", "4g", 0.1383, 0.3753, 0], ["H", "4g", 0.426, 0.274, 0], ["P", "4g", 0.2327, 0.7517, 0], ["O", "4g", 0.1021, 0.6162, 0], ["O", "4g", 0.1329, 0.9111, 0], ["O", "4g", 0.3762, 0.3971, 0], ["O", "8h", 0.1594, 0.2393, 0.2888]]}}, "notes_on_the_results": {"notes": ["DFT reaches this structure both by itself and after a learned potential has taken the relaxation's first steps. No distortion of lower symmetry was looked for, except any that an order of spins or orbitals brings, so the crystal may be unstable against one.", "The crystal's relaxation began in space group Pnnm with 36 atoms in the primitive cell, and didn't keep that symmetry.", "Through its 5 O, Cu1 shares an edge with 1 Cu, and corners with 4 Cu (Cu–O–Cu 108 to 126°) and 4 P. Through its 6 O, Cu2 shares edges with 2 Cu, and corners with 4 Cu (Cu–O–Cu 108 to 126°) and 4 P. Through its 4 O, P shares corners with 8 Cu.", "Another structure of this formula, a measured one (COD 9004131) in space group Pnnm, lies 1 meV per atom above the crystal, which counts as a tie, and has nearly the same volume.", "The relaxed crystal is itself among the listed phases, one from the Materials Project, and the Materials Project or the COD lists a sample in its space group.", "Without a U, the gap in r²SCAN of a compound with moments on an open d shell can be several times too narrow."]}, "run_times": {"relaxation_and_ground_state": ["The learned potential PET-MAD, first guess at the structure, which DFT may not use (36 atoms): 15 s on 4 vCPUs (AMD EPYC).", "r²SCAN single point, 3 runs (36 atoms): from 19 s (48 k-points, light settings) to 25 s (24 k-points, spin-polarised) on 4 vCPUs (AMD EPYC), summing to 68 s.", "r²SCAN single point, 51 runs (spin-polarised): from 11 s (36 atoms, 48 k-points, light settings) to 89 s (72 atoms, 64 k-points) on 16 vCPUs, summing to 21 min.", "r²SCAN relaxation, 4 runs (spin-polarised): from 25 s (36 atoms, 24 k-points, 7 steps) to 65 s (72 atoms, 24 k-points, 7 steps) on 16 vCPUs (AMD EPYC), summing to 3.1 min.", "r²SCAN single point with band energies, 2 runs (72 atoms, 64 k-points, spin-polarised): 75 s (bands at 5 k-points) and 2.2 min (bands at 59 k-points) on 16 vCPUs (AMD EPYC).", "Together these used 7.3 vCPU-hours."]}}